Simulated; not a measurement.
{"fragment": "SiF4", "formula": "SiF4", "face": "TaSi₂(10-12)", "about": "Part of a network of reactions for the thermal atomic layer deposition of TaSi2 on itself. The slab was cut from the crystal at rev-vdW-DF2's lattice (a = 4.800, c = 6.586 Å), and is 7.6 Å thick, with its lowest 52% of atoms held and Si outermost. In rev-vdW-DF2 it had the lowest surface energy of 24 endings of 6 low-index faces that aren't polar, each in its smallest cell, at chemical potentials midway between those of the film's equilibria with its two neighbouring solids. In rev-vdW-DF2's tests of this slab with Cl, CO and an adatom, a finer k-mesh than the energies' moved an energy of adsorption by up to 0.009 eV (0.6%), a wider cell (where the site was the same) by 0.01 eV (0.7%), and more held layers by 0.06 eV (3.8%), where the percentages are of those energies' mean size.", "method": "Plane-wave PAW DFT. rev-vdW-DF2 made the structures and vibrations, from starts that learned potentials proposed, and r²SCAN+rVV10, optB88-vdW and RPBE are single points on those structures. optB88-vdW is close kin to rev-vdW-DF2, so their agreement shows little, and RPBE has no dispersion, so it binds large fragments too weakly. A star marks what is adsorbed. Each fragment is alone in its cell on a clean face, where a film that grows is crowded and rough. Energies are electronic, with no zero-point energy unless they say so. The slab is Ta27Si60, with its lowest 45 atoms held, in a cell of 1.53 nm² by 25 Å, with a dipole correction. Its k-mesh is 2×2 shifted for structures and 3×3 shifted for energies, which are extrapolated from a Gaussian smearing of 0.2 eV. Each energy had a search for lower electronic states. rev-vdW-DF2's also tested for a magnet, and the other methods have spin only where it found one. Free molecules and solids were relaxed in rev-vdW-DF2 too, in cells and meshes of their own, and each method has one cutoff for them and the slab. Atoms count as bonded within 1.22 times the sum of their covalent radii plus 0.1 Å, and hollows of different stacking aren't told apart. Wavenumbers are with the slab held still, so by the reduced mass the stretch of a bond to one of its atoms is too low, by up to about half where that atom is much the lighter.", "search": "The learned potential PET-MAD relaxed 64 starts, which were made by bringing the free molecule down onto the face, so a form that lies behind a barrier isn't among them. It then tried 32 changes to the lowest. Another learned potential relaxed 96 more starts. DFT relaxed 5 of the proposed structures.", "known_errors": ["Against 9 binding energies of H, O and small molecules on Ru, Rh and Ir, derived from measurements, the mean absolute error was 0.33 eV (29% of the mean size) in rev-vdW-DF2, 0.49 (43%) in r²SCAN+rVV10, 0.33 (29%) in optB88-vdW and 0.29 (25%) in RPBE. In rev-vdW-DF2, all of them were too strong. RPBE's error is mostly that of NH₃ and two alkanes, which it binds too weakly or not at all. In rev-vdW-DF2, 7 differences between them of over 0.2 eV (0.61 on average) were 25% off, and 100% had the right sign. So rev-vdW-DF2 missed our pass mark (0.2 eV and 25%, with differences under 50% off and 85% right in sign). Trends between faces are barely tested. No measured case had a halogen, a precursor or a large ligand, or was on Mo or a compound.", "A random 75 early fragments were searched again, about three times as hard and from another seed. In rev-vdW-DF2 that found a state over 0.1 eV lower (3% of a mean formation energy) in 6 of them, by at most 0.8 eV. The larger ones among them had had about 50 to 65 starts on PET-MAD, where later ones have 112."], "adsorption_energy_eV": {"reaction": "SiF4(g) → SiF4*", "rev-vdW-DF2": -0.22, "r²SCAN+rVV10": -0.27, "optB88-vdW": -0.3, "RPBE": 0.08, "range": "0.38 eV, 175% of their mean size (0.08 eV without RPBE)", "signs": "differ, but only by RPBE's"}, "formation_energy_eV": {"reaction": "4 HF(g) + SiH4(g) → SiF4* + 4 H2(g)", "rev-vdW-DF2": -5.38, "r²SCAN+rVV10": -5.8, "optB88-vdW": -5.66, "RPBE": -4.55, "range": "1.25 eV, 23% of their mean size (0.42 eV without RPBE)", "signs": "agree"}, "desorption": {"about": "Whole, by detailed balance with an ideal gas, assuming that every collision sticks with no barrier, on 15 sites a nm². It may react sooner. The adsorbate's atoms vibrate harmonically on a rigid slab, with imaginary modes and those under 50 cm⁻¹ raised to that, which understates the entropy of what is loosely bound.", "°C": [200, 300, 400], "rev-vdW-DF2_zero_point_change_on_adsorbing_eV": 0.02, "free_energy_of_adsorption_at_10_Pa_eV": {"rev-vdW-DF2": [0.85, 1.06, 1.26], "r²SCAN+rVV10": [0.81, 1.01, 1.22], "optB88-vdW": [0.77, 0.98, 1.18]}, "log10_rate_constant_per_s": {"rev-vdW-DF2": [12.9, 13.1, 13.3], "r²SCAN+rVV10": [12.5, 12.8, 12.9], "optB88-vdW": [12.1, 12.5, 12.7], "range": [0.8, 0.6, 0.6]}, "unbound_at_this_structure_or_too_weakly_bound_for_a_rate_in": ["RPBE"]}, "in_rev-vdW-DF2": {"bonded": "no bond to the slab", "bonds_to_the_slab_Å": "none, and the nearest contact is 3.49 Å", "own_bonds_Å": {"F1–Si2": 1.57, "Si2–F3": 1.57, "Si2–F4": 1.58, "Si2–F5": 1.57}, "bader_charge_e": -0.06, "bader_charges_e": {"F1": -0.85, "Si2": 3.31, "F3": -0.83, "F4": -0.85, "F5": -0.85}, "work_function_eV": {"clean": 4.94, "with_it": 4.92}, "largest_move_of_a_slab_atom_Å": 0.01, "wavenumbers_cm-1": "13 16 25 32 35 37 248 250 359 364 365 753 970 978 983", "poses_and_their_eV_above_it_on_the_structures_mesh": [["no bond to the slab", 0.0], ["no bond to the slab", 0.02]], "structure_Å": "F1 0.00 0.00 2.61; Si2 -0.45 -1.40 3.18; F3 -0.50 -1.34 4.75; F4 -1.89 -1.74 2.63; F5 0.56 -2.51 2.73"}, "run_times": ["a search for a fragment's poses with the learned potential PET-MAD (92 atoms): 232 s on 16 vCPUs (AMD EPYC).", "relaxations with a learned potential, and not DFT (92 atoms): 8 s on one shared H100.", "rev-vdW-DF2 relaxation of a slab, 6 runs (87 to 92 atoms): 36 to 250 s each on 16 vCPUs (AMD EPYC).", "rev-vdW-DF2 single point on a slab, with a search for lower electronic states, 3 runs (87 to 92 atoms): 24 to 328 s each on 16 vCPUs (AMD EPYC).", "r²SCAN+rVV10 single point on a slab, with a search for lower electronic states, 2 runs (87 to 92 atoms): 135 to 202 s each on 16 vCPUs (AMD EPYC).", "optB88-vdW single point on a slab, with a search for lower electronic states, 2 runs (87 to 92 atoms): 43 to 68 s each on 16 vCPUs (AMD EPYC).", "RPBE single point on a slab, with a search for lower electronic states, 2 runs (87 to 92 atoms): 40 to 48 s each on 16 vCPUs (AMD EPYC).", "rev-vdW-DF2 force constants of an adsorbate by finite differences in the DFT code (92 atoms): 456 s on 16 vCPUs (AMD EPYC)."]}